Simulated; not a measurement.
{"step": "SiHCl2* → SiHCl* + Cl*", "face": "Ni(111)", "about": "Part of a network of reactions for the thermal atomic layer deposition of Ni on itself. The slab was cut from the crystal at rev-vdW-DF2's lattice (a = 3.497 Å), and is 6.1 Å thick, with its lowest 50% of atoms held. It's a magnet in rev-vdW-DF2, with up to 0.7 μB on an atom, and the learned potentials that proposed its structures take no spin. In rev-vdW-DF2's tests of this slab with Cl, CO and an adatom, a finer k-mesh than the energies' moved an energy of adsorption by up to 0.01 eV (0.8%), a wider cell (where the site was the same) by 0.007 eV (0.4%), and more held layers by 0.01 eV (0.6%), where the percentages are of those energies' mean size. r²SCAN+rVV10 makes the clean slab a stronger magnet than rev-vdW-DF2 does (0.81 μB an atom against 0.65), and can stand apart on it: counted from CH₄ and H₂, it puts a C atom 0.48 eV higher, against at most 0.13 on the pure metals without spin.", "method": "Plane-wave PAW DFT in our DFT code. rev-vdW-DF2 made the structures and vibrations, from starts that learned potentials proposed, and r²SCAN+rVV10, optB88-vdW and RPBE are single points on those structures. optB88-vdW is close kin to rev-vdW-DF2, so their agreement shows little, and RPBE has no dispersion, so it binds large fragments too weakly. A star marks what is adsorbed. Each fragment is alone in its cell on a clean face, where a film that grows is crowded and rough. Energies are electronic, with no zero-point energy unless they say so. The slab is Ni64, with its lowest 32 atoms held, in a cell of 0.85 nm² by 22.5 Å, with a dipole correction. Its k-mesh is 2×2 shifted for structures and 3×3 shifted for energies, which are extrapolated from a Gaussian smearing of 0.2 eV. Each energy had a search for lower electronic states. rev-vdW-DF2's also tested for a magnet, and the other methods have spin only where it found one. Wavenumbers are with the slab held still, so by the reduced mass the stretch of a bond to one of its atoms is too low, by up to about half where that atom is much the lighter. Reactants and products are each at their lowest found, and apart, from runs that aren't among those timed here. Atoms count as bonded within 1.22 times the sum of their covalent radii plus 0.1 Å, and hollows of different stacking aren't told apart.", "search": "The learned potential PET-MAD began 18 scans and 40 guesses with the bonds half made, and refined the lowest, which it also tried at 24 other places. Another learned potential climbed from 32 copies of the lowest tops. DFT tried 3 of the lowest paths, and a lower one may exist. Moves between sites and conformers are taken to be faster than the step. One calculator jumped between all these structures, which is the likely cause of any warning on its trajectory's energy.", "known_errors": ["Against 15 barriers of small molecules on Ru, Rh, Ir and NiAl, derived from measurements (three are those of functionals that match molecular beams, one of them RPBE), the mean absolute error was 0.41 eV (46% of the mean size) in rev-vdW-DF2, 0.50 (55%) in r²SCAN+rVV10, 0.35 (39%) in optB88-vdW and 0.16 (18%) in RPBE. On average rev-vdW-DF2 put the 7 from the gas 0.56 eV (77%) too low, the 5 splittings on the surface 0.29 eV (31%) too low and the 3 recombinations 0.28 eV (22%) too high. In rev-vdW-DF2, 29 differences between them of over 0.2 eV (0.87 on average) were 58% off, and 86% had the right sign. So rev-vdW-DF2 missed our pass mark (0.2 eV and 25%, with differences under 50% off and 85% right in sign). RPBE met it. Trends between faces are barely tested. No measured case had a halogen, a precursor or a large ligand, or was on Mo or a silicide.", "A random 162 steps were searched again on PET-MAD alone, about three times as hard and from another seed. In rev-vdW-DF2 its top was over 0.1 eV lower (about 14% of a typical barrier) in 24, and that much higher in 11. Only 10 of the lower ones were converged saddles that lead to the products, and those were at most 0.5 eV lower.", "As a test of the program alone, VASP made r²SCAN+rVV10 single points on the same structures for 1099 steps of smaller fragments without spin. Its barriers differed from our DFT code's by a mean 0.004 eV (0.6% of their mean size), and by at most 0.03."], "outcome": "The top is a saddle that was converged on DFT's forces, with a negative curvature along its mode. DFT relaxations from its two sides gave the structures before and after it. Those could stop at 0.05 eV/Å, so either may be a shelf and no true minimum.", "top_above_the_reactants_eV": {"rev-vdW-DF2": 0.03, "r²SCAN+rVV10": 0.02, "optB88-vdW": 0.04, "RPBE": 0.08, "range": "0.06 eV, of values near zero (0.02 eV without RPBE)"}, "reaction_energy_eV": {"rev-vdW-DF2": -0.54, "r²SCAN+rVV10": -0.61, "optB88-vdW": -0.51, "RPBE": -0.41, "range": "0.20 eV, 39% of their mean size (0.10 eV without RPBE)", "signs": "agree"}, "rates": {"about": "By transition-state theory, at kT/h over the highest in free energy of the top and the two sides, with no tunnelling, diffusion or count of equivalent paths. Where two fragments meet, a constant is per site, and is to be multiplied by both coverages. The adsorbate's atoms vibrate harmonically on a rigid slab, with imaginary modes and those under 50 cm⁻¹ raised to that, which understates the entropy of what is loosely bound.", "°C": [200, 300, 400], "forward": {"rev-vdW-DF2_zero_point_change_to_the_top_eV": -0.01, "rev-vdW-DF2_prefactor_over_the_top_at_300_°C_per_s": "1.8e+12", "log10_rate_constant_per_s": {"rev-vdW-DF2": [12.0, 12.1, 12.1], "r²SCAN+rVV10": [12.1, 12.1, 12.2], "optB88-vdW": [11.9, 12.0, 12.0], "RPBE": [11.4, 11.6, 11.7], "range": [0.7, 0.5, 0.5], "range_without_RPBE": [0.2, 0.1, 0.2]}}, "backward": {"rev-vdW-DF2_zero_point_change_to_the_top_eV": 0.0, "rev-vdW-DF2_prefactor_over_the_top_at_300_°C_per_s": "4.2e+12", "log10_rate_constant_per_s": {"rev-vdW-DF2": [6.5, 7.6, 8.3], "r²SCAN+rVV10": [5.8, 7.0, 7.8], "optB88-vdW": [6.7, 7.7, 8.4], "RPBE": [7.3, 8.3, 8.9], "range": [1.5, 1.3, 1.1], "range_without_RPBE": [0.9, 0.7, 0.6]}}}, "in_rev-vdW-DF2": {"apart": {"SiHCl2*": "Cl to 1 Ni (×2); Si to 3 Ni", "Cl*": "Cl to 3 Ni", "SiHCl*": "Si to 4 Ni; Cl to 1 Ni"}, "along_the_path": {"before": {"eV_against_the_top_on_the_structures_mesh": -0.03, "parting_Si2–Cl4_Å": 2.19, "bonded": "Cl to 1 Ni (×2); Si to 3 Ni"}, "top": {"eV_against_the_top_on_the_structures_mesh": 0.0, "parting_Si2–Cl4_Å": 2.37, "bonded": "Cl to 1 Ni (×2); Si to 3 Ni"}, "after": {"eV_against_the_top_on_the_structures_mesh": -0.32, "parting_Si2–Cl4_Å": 3.26, "bonded": "Si to 3 Ni; Cl to 3 Ni"}}, "at_the_top": {"bonds_to_the_slab_Å": {"Cl1–Ni(s)": [2.47], "Si2–Ni(s)": [2.19, 2.3, 2.56], "Cl4–Ni(s)": [2.32]}, "own_bonds_Å": {"Cl1–Si2": 2.17, "Si2–H3": 1.49, "Si2–Cl4": 2.37}, "bader_charge_e": -0.06, "bader_charges_e": {"Cl1": -0.67, "Si2": 1.76, "H3": -0.59, "Cl4": -0.56}, "work_function_eV": {"clean": 5.33, "with_it": 5.12}, "d_band_centre_of_the_bonded_atoms_when_clean_eV": -1.46, "moment_of_the_cell_μB": {"clean": 41.45, "with_it": 40.64}, "largest_move_of_a_slab_atom_Å": 0.12, "wavenumbers_cm-1": "68i 35 45 98 112 161 262 301 403 649 700 2138", "structure_Å": "Cl1 0.00 0.00 2.58; Si2 -1.84 0.89 1.87; H3 -2.67 0.84 3.10; Cl4 -1.24 3.15 2.25; Ni(s) -0.16 0.10 0.11; Ni(s) -2.69 0.10 0.01; Ni(s) -1.42 2.30 0.10"}}, "run_times": ["a search for a fragment's poses with the learned potential PET-MAD (68 atoms): 793 s on 16 vCPUs (Intel Xeon).", "a search for a step's saddles with the learned potential PET-MAD (68 atoms): 1,244 s on 16 vCPUs (AMD EPYC).", "rev-vdW-DF2 search for a saddle and its ends in our DFT code, with the learned potential PET-MAD choosing the steps, 2 runs (68 atoms): 680 to 1,381 s each on 16 vCPUs (Intel Xeon).", "rev-vdW-DF2 relaxation of a slab in our DFT code (64 atoms): 78 s on 16 vCPUs (AMD EPYC).", "rev-vdW-DF2 single point on a slab in our DFT code, with a search for lower electronic states, 3 runs (64 to 68 atoms): 145 to 235 s each on 16 vCPUs (AMD EPYC, Intel Xeon).", "r²SCAN+rVV10 single point on a slab in our DFT code, with a search for lower electronic states, 2 runs (64 to 68 atoms): 550 to 868 s each on 16 vCPUs (Intel Xeon).", "optB88-vdW single point on a slab in our DFT code, with a search for lower electronic states, 2 runs (64 to 68 atoms): 158 to 190 s each on 16 vCPUs (AMD EPYC).", "RPBE single point on a slab in our DFT code, with a search for lower electronic states, 2 runs (64 to 68 atoms): 110 to 316 s each on 16 vCPUs (AMD EPYC, Intel Xeon).", "searches for saddles and their ends with a learned potential, and not DFT (68 atoms): 13 s on one shared H100.", "rev-vdW-DF2 force constants of an adsorbate by finite differences in our DFT code (68 atoms): 503 s on 16 vCPUs (AMD EPYC)."]}